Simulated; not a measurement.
{"material": "amorphous SiO₂/largely crystalline HfO₂ with an oxide layer of 75% Yb and 25% Be", "family": "dipole layers between amorphous silica and largely crystalline hafnia", "design": {"dopant": "Be", "codopant": "Yb", "share": 75}, "added_cations_1e14_per_cm2": {"Be": 1.81, "Yb": 5.44}, "method": "Learned potentials made this structure. NEP89 quenched the two films, and PET-MAD relaxed them, and then, with every mass set to 25 u, melted the middle of the stack at 5000 K, held it at 3200 K for 4.5 ps, cooled it to 1400 K in 9 ps and then to 100 K, and relaxed it. r²SCAN in VASP at 420 eV (PAW, Γ point, dipole correction) then relaxed it for up to 12 steps, towards 0.12 eV/Å. Atoms tagged 0 stayed where the potentials put them, and those tagged 2 moved as one body. A threshold shift is the vacuum step of a blank, which is the same stack with a layer of HfO₂, less this stack's. The learned potential is poor for open 4f shells, so it melted Lu in place of Yb, and only the DFT relaxation tells the two apart. There Yb is trivalent, with its 4f electrons held in the core, so their levels are left out of the gap. Our DFT code has no PAW file of Eu, Gd or Yb with 4f in the core, so VASP calculated these cells. The undoped ones are our DFT code's.", "check_against_measurements": "This method missed its check: for six elements, differences between mean shifts were 0.32 V off, where 0.25 was allowed and predicting no change gives 0.44. That supports a large change's direction, and not its size. The other quantities are unchecked. No measured shift was compared for Be. No measured shift was compared for Yb.", "limits": "There is no silicon channel, gate metal or fixed charge, and the layer was put at the interface by hand. The potentials have no explicit long-range electrostatics. PET-MAD's energies favour large dipoles more than r²SCAN's do, so it probably exaggerates differences between layers. The slab's free faces can set its gap. The melt's height is fixed by an assumed volume for each oxide, which the added thickness mostly repeats.", "note": "This is one small glass. Its step scatters from glass to glass by 0.6 to 1.2 V, depending on the layer, so only the mean of many is a prediction. A state's shares are of its weight inside VASP's PAW spheres, and another division would give other shares.", "zero_of_the_shifts": "The blank only adds HfO₂ to HfO₂, which should shift nothing, yet its vacuum step lies 0.26 ± 0.05 V from that of the stack with no layer, for an unknown cause. So the zero of these shifts is unsure by about that much, and those from the blank were mostly more negative than the measured ones.", "threshold_shift_of_all_cells_V": {"mean": -0.31, "standard_error": 0.082, "cells": 125, "mean_from_the_stack_with_no_layer": -0.051}, "r2SCAN": {"vacuum_step_hafnia_less_silica_eV": 0.936, "slab_gap_eV": 1.37, "highest_filled_state_shares": {"O": 0.9, "Si": 0.0, "Hf": 0.1, "Yb": 0.0, "Be": 0.0}, "lowest_empty_state_shares": {"O": 0.59, "Si": 0.36, "Hf": 0.0, "Yb": 0.05, "Be": 0.0}, "threshold_shift_V": -1.99, "largest_force_left_eV_per_angstrom": 0.227, "dopants": {"Be": {"effective_coordination_number": 3.4, "oxygen_bond_angstrom": 1.553, "share_of_its_oxygens_on_Si": 1.0, "share_of_its_oxygens_on_Hf": 0.0}, "Yb": {"effective_coordination_number": 5.38, "oxygen_bond_angstrom": 2.237, "share_of_its_oxygens_on_Si": 0.76, "share_of_its_oxygens_on_Hf": 0.38}}, "Si_O_Si_bridges": 38, "oxygens_on_one_Si": 20, "O_O_bonds": 0}, "structure_from_the_learned_potentials": {"cell_angstrom": [10.5, 10.5, 29.0], "elements": "O Si O O O Si Si Si Si O O Si O O Si O O Si O O O Si O O O O O Si Si Si O O O O O Si O Si O Si O O O Si Si O O O Si Si O O Si O Si O O O O O O Si O O Si O O O O O O Si Hf O O Hf O Hf O Hf O O Hf O Hf O O O O O Hf Hf Hf O O Hf O O O Hf O Hf O Hf O O O O Hf Hf Hf Hf O Hf O O O Hf O O O O O Hf O Hf O O O O Hf O O O O Hf O O O O O Hf O O O O O O O Yb Yb O Be Yb Yb O O Yb Be O O Yb O", "tags": "0001011010000111101011011110001101000101110000011001111010000110010101112222112111222211111122212211222211112211122221122121221111122111212222111111111111111111111", "positions_angstrom": [[9.705, 2.914, 5.505], [5.353, 4.503, 6.916], [2.316, 9.972, 6.03], [7.069, 3.063, 10.634], [0.91, 6.389, 7.846], [8.053, 8.396, 12.511], [3.734, 9.406, 12.918], [0.956, 6.766, 6.246], [1.03, 3.836, 15.427], [6.154, 0.969, 8.111], [7.594, 1.298, 5.943], [10.492, 2.656, 8.655], [0.578, 3.699, 7.56], [5.92, 8.039, 9.85], [1.015, 0.974, 16.184], [10.08, 3.837, 16.158], [2.196, 10.497, 10.511], [9.18, 1.547, 6.282], [5.596, 10.47, 10.4], [6.654, 5.392, 6.536], [2.728, 2.758, 11.676], [3.096, 1.288, 11.05], [1.204, 1.643, 9.033], [9.354, 9.391, 12.65], [6.786, 9.375, 12.315], [0.796, 4.442, 13.917], [9.075, 3.791, 12.315], [7.882, 5.614, 7.542], [3.874, 9.891, 6.566], [2.011, 6.292, 9.031], [8.096, 7.597, 13.925], [6.559, 5.826, 10.455], [5.508, 2.968, 6.399], [3.526, 5.277, 12.775], [10.183, 0.298, 5.932], [0.75, 9.684, 6.495], [4.953, 0.424, 5.864], [7.279, 7.198, 9.799], [9.308, 1.839, 7.88], [3.936, 3.755, 12.253], [10.119, 10.408, 10.337], [4.878, 4.23, 10.96], [0.666, 5.363, 5.423], [6.073, 1.426, 6.546], [3.725, 6.947, 6.729], [9.153, 5.271, 6.697], [5.13, 4.514, 8.537], [2.131, 6.052, 10.529], [8.628, 2.883, 11.133], [10.303, 4.247, 6.239], [4.221, 5.457, 6.271], [9.795, 3.124, 10.012], [0.958, 0.112, 9.469], [2.323, 8.736, 13.287], [6.303, 4.303, 9.802], [3.804, 10.355, 8.13], [0.529, 0.669, 12.828], [2.442, 7.147, 5.793], [4.506, 8.368, 6.492], [0.769, 9.697, 8.128], [0.193, 8.203, 6.029], [9.089, 6.641, 14.926], [8.827, 6.389, 16.5], [7.91, 7.113, 8.192], [4.909, 0.551, 9.08], [1.616, 2.311, 15.461], [7.689, 4.542, 8.763], [4.028, 1.742, 9.786], [3.37, 6.848, 8.325], [3.834, 0.46, 12.284], [8.265, 7.624, 11.044], [9.817, 0.295, 11.895], [0.89, 6.668, 23.138], [0.881, 2.666, 21.57], [0.889, 5.191, 21.754], [4.387, 1.414, 23.151], [2.254, 4.803, 15.945], [3.85, 9.382, 16.021], [2.639, 5.517, 23.57], [0.956, 2.323, 19.498], [4.711, 8.91, 17.775], [9.642, 1.284, 19.663], [6.137, 4.077, 22.044], [6.139, 0.266, 23.577], [0.886, 1.411, 23.15], [7.885, 10.444, 21.756], [5.044, 0.699, 16.663], [2.745, 3.856, 19.946], [2.689, 8.944, 19.884], [0.557, 8.996, 17.822], [5.921, 4.867, 18.036], [4.262, 2.38, 19.53], [7.888, 6.667, 23.141], [4.384, 7.914, 21.563], [0.887, 10.446, 21.749], [9.814, 5.079, 18.03], [2.636, 2.708, 23.525], [7.883, 2.667, 21.565], [0.73, 1.193, 17.74], [9.617, 10.327, 18.172], [6.14, 7.957, 23.518], [7.887, 1.415, 23.149], [4.388, 10.442, 21.762], [2.637, 4.075, 22.049], [9.554, 3.849, 19.86], [4.709, 9.784, 14.192], [2.676, 1.293, 19.511], [0.967, 3.799, 18.18], [6.137, 9.329, 22.046], [9.636, 9.332, 22.035], [6.248, 10.371, 18.138], [2.593, 5.093, 18.211], [4.724, 2.842, 13.34], [4.388, 6.662, 23.146], [2.631, 7.96, 23.516], [9.63, 2.711, 23.527], [7.883, 7.917, 21.556], [0.918, 7.788, 19.323], [4.276, 3.455, 17.785], [9.638, 5.522, 23.568], [4.387, 5.191, 21.755], [7.887, 9.115, 17.902], [9.638, 7.962, 23.506], [4.285, 7.729, 19.41], [4.384, 2.663, 21.565], [2.636, 9.328, 22.041], [4.338, 6.128, 17.929], [7.931, 3.977, 17.848], [9.512, 6.59, 19.378], [6.007, 1.29, 19.505], [7.906, 7.808, 19.471], [9.639, 0.267, 23.566], [6.138, 5.515, 23.569], [9.625, 9.128, 19.925], [6.823, 1.961, 14.614], [7.944, 2.518, 19.389], [2.633, 0.265, 23.569], [0.973, 6.289, 17.82], [7.887, 5.194, 21.753], [0.89, 7.916, 21.552], [6.134, 2.708, 23.52], [9.636, 4.079, 22.05], [6.111, 3.817, 19.819], [3.289, 7.603, 15.574], [6.48, 6.51, 19.109], [6.076, 4.284, 16.058], [2.611, 6.515, 19.663], [10.125, 0.276, 15.715], [6.118, 9.06, 19.91], [0.522, 9.45, 14.241], [4.918, 2.595, 15.596], [4.438, 8.382, 11.856], [5.74, 9.095, 11.031], [7.987, 3.553, 15.574], [4.4, 6.422, 11.01], [2.126, 10.358, 15.724], [8.781, 5.176, 14.266], [6.142, 1.031, 12.86], [9.838, 4.496, 13.363], [7.902, 1.174, 17.791], [8.516, 1.324, 11.764], [2.187, 6.348, 14.378], [0.102, 7.261, 14.581]]}, "structure_after_r2SCAN": {"cell_angstrom": [10.5, 10.5, 29.0], "elements": "O Si O O O Si Si Si Si O O Si O O Si O O Si O O O Si O O O O O Si Si Si O O O O O Si O Si O Si O O O Si Si O O O Si Si O O Si O Si O O O O O O Si O O Si O O O O O O Si Hf O O Hf O Hf O Hf O O Hf O Hf O O O O O Hf Hf Hf O O Hf O O O Hf O Hf O Hf O O O O Hf Hf Hf Hf O Hf O O O Hf O O O O O Hf O Hf O O O O Hf O O O O Hf O O O O O Hf O O O O O O O Yb Yb O Be Yb Yb O O Yb Be O O Yb O", "tags": "0001011010000111101011011110001101000101110000011001111010000110010101112222112111222211111122212211222211112211122221122121221111122111212222111111111111111111111", "positions_angstrom": [[9.705, 2.914, 5.505], [5.353, 4.503, 6.916], [2.316, 9.972, 6.03], [7.11, 3.132, 10.686], [0.91, 6.389, 7.846], [8.079, 8.431, 12.442], [3.688, 9.469, 12.748], [0.956, 6.766, 6.246], [1.249, 4.08, 15.043], [6.154, 0.969, 8.111], [7.594, 1.298, 5.943], [10.492, 2.656, 8.655], [0.578, 3.699, 7.56], [5.969, 8.092, 9.777], [1.242, 1.298, 15.727], [10.301, 3.998, 15.758], [2.24, 10.511, 10.441], [9.18, 1.547, 6.282], [5.598, 10.509, 10.399], [6.654, 5.392, 6.536], [2.698, 2.866, 11.549], [3.056, 1.369, 10.983], [1.204, 1.643, 9.033], [9.37, 9.417, 12.637], [6.804, 9.364, 12.193], [0.935, 4.727, 13.561], [9.206, 3.51, 12.465], [7.882, 5.614, 7.542], [3.874, 9.891, 6.566], [2.011, 6.292, 9.031], [8.035, 7.654, 13.845], [6.574, 5.873, 10.42], [5.508, 2.968, 6.399], [3.616, 5.381, 12.639], [10.183, 0.298, 5.932], [0.75, 9.684, 6.495], [4.953, 0.424, 5.864], [7.315, 7.232, 9.777], [9.308, 1.839, 7.88], [3.931, 3.831, 12.136], [10.129, 10.336, 10.29], [4.896, 4.272, 10.866], [0.666, 5.363, 5.423], [6.073, 1.426, 6.546], [3.725, 6.947, 6.729], [9.153, 5.271, 6.697], [5.13, 4.514, 8.537], [2.155, 6.074, 10.528], [8.654, 2.835, 11.164], [10.303, 4.247, 6.239], [4.221, 5.457, 6.271], [9.79, 3.145, 10.007], [0.968, 0.097, 9.46], [2.275, 8.772, 13.051], [6.314, 4.324, 9.817], [3.804, 10.355, 8.13], [0.574, 0.702, 12.693], [2.442, 7.147, 5.793], [4.506, 8.368, 6.492], [0.769, 9.697, 8.128], [0.193, 8.203, 6.029], [9.12, 6.726, 14.727], [8.909, 6.571, 16.304], [7.91, 7.113, 8.192], [4.909, 0.551, 9.08], [1.899, 2.586, 14.99], [7.689, 4.542, 8.763], [4.033, 1.775, 9.728], [3.37, 6.848, 8.325], [3.777, 0.546, 12.208], [8.34, 7.637, 10.988], [9.831, 0.278, 11.838], [1.165, 6.994, 22.593], [1.157, 2.992, 21.025], [1.165, 5.517, 21.209], [4.663, 1.74, 22.606], [2.486, 5.031, 15.539], [3.929, 9.609, 15.799], [2.915, 5.844, 23.025], [1.241, 2.598, 19.008], [5.079, 9.073, 17.306], [9.878, 1.606, 19.103], [6.412, 4.404, 21.499], [6.415, 0.592, 23.032], [1.161, 1.737, 22.605], [8.161, 10.771, 21.211], [5.061, 0.944, 16.387], [3.032, 4.154, 19.43], [2.954, 9.247, 19.26], [0.679, 9.223, 17.137], [6.232, 5.154, 17.546], [4.537, 2.672, 19.027], [8.164, 6.993, 22.596], [4.66, 8.241, 21.018], [1.163, 10.772, 21.204], [10.044, 5.337, 17.653], [2.912, 3.034, 22.98], [8.158, 2.994, 21.02], [1.076, 1.436, 17.301], [9.841, 10.657, 17.626], [6.416, 8.283, 22.973], [8.162, 1.742, 22.604], [4.664, 10.768, 21.216], [2.913, 4.402, 21.504], [9.813, 4.15, 19.385], [4.76, 9.795, 13.964], [2.958, 1.591, 19.062], [1.234, 4.074, 17.715], [6.413, 9.655, 21.501], [9.912, 9.658, 21.49], [6.486, 10.632, 17.669], [2.844, 5.385, 17.739], [4.737, 2.899, 13.162], [4.664, 6.988, 22.6], [2.907, 8.286, 22.97], [9.906, 3.038, 22.982], [8.159, 8.243, 21.011], [1.145, 8.094, 18.741], [4.499, 3.759, 17.301], [9.914, 5.848, 23.023], [4.662, 5.517, 21.21], [8.148, 9.444, 17.38], [9.914, 8.289, 22.96], [4.518, 7.984, 18.934], [4.66, 2.99, 21.02], [2.912, 9.654, 21.496], [4.626, 6.369, 17.53], [8.207, 4.192, 17.423], [9.823, 6.905, 18.945], [6.298, 1.59, 19.004], [8.203, 8.108, 18.937], [9.914, 0.594, 23.021], [6.413, 5.842, 23.024], [9.93, 9.455, 19.36], [6.865, 1.929, 14.366], [8.186, 2.786, 18.907], [2.908, 0.592, 23.024], [1.19, 6.543, 17.324], [8.163, 5.521, 21.208], [1.165, 8.243, 21.007], [6.41, 3.034, 22.974], [9.911, 4.406, 21.504], [6.351, 4.117, 19.304], [3.182, 7.888, 15.417], [6.853, 6.773, 18.574], [6.396, 4.381, 15.64], [2.819, 6.827, 19.148], [10.254, 0.708, 15.366], [6.429, 9.372, 19.388], [0.586, 9.512, 14.242], [5.006, 2.838, 15.336], [4.409, 8.446, 11.697], [5.757, 9.113, 10.968], [8.216, 3.386, 15.311], [4.452, 6.474, 10.914], [2.262, 10.621, 15.254], [8.86, 5.288, 14.028], [6.104, 0.992, 12.741], [9.929, 4.586, 13.211], [8.116, 1.512, 17.205], [8.495, 1.238, 11.619], [2.218, 6.624, 14.083], [0.107, 7.374, 14.346]]}, "run_times": ["melt and quench of 2 cells with the learned potential PET-MAD, 64 runs (163 atoms): 3,358 to 9,322 s each on 4 vCPUs (AMD EPYC).", "r²SCAN relaxation in VASP, 128 runs (163 atoms): 1,114 to 22,033 s each on 16 vCPUs (AMD EPYC, Intel Xeon).", "HSE06 single point in VASP, 4 runs (163 atoms): 1,211 to 2,397 s each on 16 vCPUs (AMD EPYC, Intel Xeon)."]}